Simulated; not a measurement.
{"formula": "Y3CoNi", "space_group": "C2/m", "property": "orbital make-up of the electronic states", "method": {"name": "r²SCAN, with Löwdin's projections of the states", "program": "our DFT code", "known_error": "In our tests on 61 crystals, our DFT code and VASP agreed within 0.05 eV on a centre and 1 point on a share nine times in ten, but another choice of orbitals often changes a share by 10 to 60% of itself, and typically moves a centre by 0.1 eV, or by 0.3 for an early metal's d and 0.7 for a metal's p."}, "notes": ["Our DFT code projects the states on free atoms' orbitals, made orthogonal by Löwdin's method, and our own script averages over energy, so counts and shares are approximate.", "A shell's centre is the mean energy of the middle 80% of its filled states, over all its element's atoms, and its marks are the means around their 10% and 90% points. Its count includes its share of the bonds, so a formally empty shell has one too.", "Energies are from the Fermi level, and states are counted down to −12 eV, or −17 for Y 4d. A shell may have gaps between its marks, so its centre is a mean and needn't be a level. Weight in a distant band can pull a mark far out, and the centre too.", "Densities of states are of both spins, and are converged to about 5%, except beside narrow peaks and in dips. Those at the Fermi level are averaged over about 0.1 eV, so beside a steep edge they take in its tail.", "The rest of the states lies in shells that aren't named, such as most elements' outer s, or in no orbital, as between the atoms. Most metals' empty p shells aren't projected on, so their neighbours' counts and shares take in part of that weight.", "The d shell of Y is wide enough to take in part of the neighbours' states, so its weight in the filled states and at the Fermi level can be too high.", "The remaining notes are on the crystal's structure and ground state.", "r²SCAN puts the magnetic metals Cr, Fe and Co too low in energy beside many of their compounds, so one that has been made can seem unstable, most of all where that element is among its competing phases.", "r²SCAN can give a metal moments that are too large, or that the real one lacks, and can choose the wrong order."], "structure": {"cell": {"a": 13.293, "b": 3.707, "c": 9.646, "beta": 105.93}, "sites": [["Y", "4i", 0.099, 0, 0.1768], ["Y", "4i", 0.3561, 0, 0.1348], ["Y", "4i", 0.3682, 0, 0.5053], ["Co", "4i", 0.2399, 0, 0.7226], ["Ni", "4i", 0.0384, 0, 0.638]], "relaxed_in": "r²SCAN", "starting_structure": "a guess, made by putting other elements into another crystal's structure, and relaxing or resizing it with learned potentials"}, "values": {"filled_shells": {"Y 4d": {"electrons_per_atom": 2.1, "centre_eV": -1.59, "lower_mark_eV": -3.2, "upper_mark_eV": -0.3}, "Co 3d": {"electrons_per_atom": 7.9, "centre_eV": -1.87, "lower_mark_eV": -2.9, "upper_mark_eV": -0.8}, "Ni 3d": {"electrons_per_atom": 8.9, "centre_eV": -1.86, "lower_mark_eV": -2.7, "upper_mark_eV": -1.0}}, "states_at_the_fermi_level_per_eV_per_atom": 0.77, "mean_states_per_eV_per_atom_in_ranges_from_the_fermi_level": {"−1.5 to 0 eV": 1.32, "−0.3 to 0 eV": 0.77, "0 to 0.3 eV": 0.8, "0 to 1.5 eV": 0.96}, "shares_at_the_fermi_level_percent": {"Y 4d": 64, "Co 3d": 11, "Ni 3d": 8, "the rest": 17}, "states_at_the_fermi_level_per_eV_per_atom_of_its_element": {"Y 4d": 0.82, "Co 3d": 0.44, "Ni 3d": 0.31}}, "ground_state": {"method": "r²SCAN", "program": "our DFT code", "energy_above_hull_meV_per_atom": 42, "magnetic_order": "antiferromagnetic"}, "notes_on_the_results": {"notes": ["Within 1.5 eV of the Fermi level the density of states, per eV and atom and averaged over about 0.1 eV, is highest (2.31) at −1.40 eV. It stays above half of that from −2.93 to −0.88 eV, which reaches beyond those 1.5 eV. Within 1.5 eV of the Fermi level it is lowest (0.73) at −0.15 eV."]}, "run_times": {"this_property": ["Our DFT code, r²SCAN single point with density of states (20 atoms, 10×10×10 k-mesh, 18×18×18 k-mesh for the density of states, spin-polarised): 22 min on 32 vCPUs (AMD EPYC)."]}}